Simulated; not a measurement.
{"formula": "Mg2CdSeS2", "space_group": "Cmc2_1", "property": "point defect", "of": {"defect": "Cd vacancy"}, "method": {"name": "r²SCAN+rVV10 supercell at one k-point, searched from several starting structures in PBEsol, corrected for its size, and set against HSE06's band edges", "program": "VASP 6.6.1, with our DFT code for the band edges and the permittivity, and pydefect 0.10.1 for the correction", "known_error": "This sort of defect wasn't checked systematically, but donors' levels deeper than 0.1 eV were 0.4 eV from measured ones on average, and anion vacancies' 0.6 eV; formation energies were 0.5 eV off for Schottky and Frenkel pairs, nearly all in halides, and a like calculation of neutral oxygen vacancies was 0.8 eV off."}, "notes": ["Charges from +4 to −2 were calculated, in a supercell of 48 atoms whose images lie 9.7 Å apart. There, at one mean-value k-point, away from Γ, VASP relaxed 48 defect structures with PBEsol, and then, with r²SCAN+rVV10, the best at each charge that the defect held. A relaxation stops, often at its first step in the second functional, once it is predicted to gain under 4 meV more in the first or 8 meV in the second, and that gain is counted. One that runs out of steps may have up to 50 meV left. The size correction (after Kumagai and Oba) uses a static permittivity of 7.0 to 7.7 by axis.", "The remaining notes are on the crystal's structure and ground state.", "The gap in r²SCAN+rVV10 is typically 20 to 30% too narrow, by our tests."], "caution": "Some of these results are doubtful; see the notes after them.", "values": {"host_band_gap_eV": 3.44, "stable_charges": [2, 0, -1, -2], "transition_levels": [{"charges": "+2/0", "above_valence_band_eV": 1.1, "below_conduction_band_eV": 2.33}, {"charges": "0/-1", "above_valence_band_eV": 1.23, "below_conduction_band_eV": 2.21}, {"charges": "-1/-2", "above_valence_band_eV": 1.68, "below_conduction_band_eV": 1.76}], "formation_energy_with_fermi_level_at_valence_band_top_eV": {"+4": 1.53, "+3": 0.88, "+2": 0.66, "+1": 2.2, "0": 2.87, "-1": 4.09, "-2": 5.77}, "formation_energy_with_fermi_level_in_mid_gap_eV": 2.33, "growth_for_these_energies": {"favours_the_defect": "most", "chemical_potentials_from_elements_at_0_K_eV": {"Cd": -1.45}, "in_equilibrium_with": ["the phases into which the crystal would decompose, in its place", "elemental Se", "solid CdSe from the Materials Project"]}, "opposite_growth": {"chemical_potentials_from_elements_at_0_K_eV": {"Cd": 0.0}, "in_equilibrium_with": ["the phases into which the crystal would decompose, in its place", "elemental Cd"], "adds_to_formation_energy_eV": 1.45}, "unpaired_electrons": {"+2": 0, "0": 0, "-1": 1, "-2": 0}, "capture_of_a_carrier": {"charge_before": -1, "captures": "electron", "zero_phonon_line_eV": 1.76, "relaxation_energy_eV": 0.41, "mean_phonon_energy_meV": 32, "huang_rhys_factor": 12.7, "classical_barrier_to_nonradiative_capture_eV": 1.13, "emission_peak_if_radiative_eV": 1.35, "emission_width_at_300_K_eV": 0.36}}, "structure": {"cell": {"a": 12.379, "b": 7.112, "c": 6.644}, "sites": [["Mg", "8b", 0.1739, 0.1601, 0], ["Cd", "4a", 0, 0.3201, 0.4829], ["Se", "4a", 0, 0.3205, 0.8823], ["S", "8b", 0.1735, 0.1604, 0.3684]], "relaxed_in": "r²SCAN+rVV10", "starting_structure": "a calculated one from the Alexandria database"}, "ground_state": {"method": "r²SCAN+rVV10", "program": "our DFT code", "energy_above_hull_meV_per_atom": 59, "magnetic_order": "none"}, "notes_on_the_results": {"notes": ["Aligned by the mean electrostatic potential, HSE06's valence-band top lies 0.37 eV below r²SCAN+rVV10's, and its conduction-band bottom 0.14 eV above r²SCAN+rVV10's, whose gap is 2.92 eV with the supercell's settings. Unless it is said below, a deep level stays put while those edges move, so its depth changes by that edge's shift.", "The level (+2/0) takes more than one electron at once (negative U), and there the charge +1 lies 0.44 eV higher.", "At a charge of −2, its 2 nearest S (at first 2.55 Å away) move by under 0.05 Å on average, and its 2 nearest Se (at first 2.65 Å away) move about 0.2 Å inwards. At a charge of −1, with one unpaired electron and 80% of the atoms' spin on two Se, its 2 nearest S (at first 2.55 Å away) move about 0.05 Å inwards, and its 2 nearest Se (at first 2.65 Å away) move about 0.2 Å inwards. At a charge of 0, one Se atom nearby moves 1.2 Å towards the site, and then has 1 Se at 2.45 Å and 2 Mg at 2.73 Å, while one other Se atom moves 0.6 Å. At a charge of +2, one Se atom nearby moves 3.3 Å, into the empty site, and then has 1 Se at 2.50 Å and 2 S at 2.50 Å.", "These energies put the crystal 59 meV per atom above its competing phases of other formulas, so it is taken as level with them, which narrows the chemical potentials' range or fixes them.", "At a charge of −1 the defect can capture an electron from the conduction-band bottom, which frees 1.76 eV. The atoms then move, by 3.4 amu^½ Å in mass-weighted distance, and give 0.41 eV to phonons, so the emission peaks at 1.35 eV. Of that relaxation, 0.14 eV is the correction for the cell's size, mostly for the ions' polarisation beyond it. The motion and its forces are only those within the cell. By the forces that set off that motion, the phonons' mean energy is 32 meV, and so the Huang–Rhys factor is 13. That makes the band 0.27 eV wide at half its height in the cold, and 0.36 eV at 300 K. The two states' parabolas cross 1.1 eV up, which is the classical barrier to capture without light. Any error in HSE06's gap passes into these energies. Stiff modes rule the phonons' mean energy, so the Huang–Rhys factor is a lower bound. In our tests in GaN, this method's emission peaks were 0.15 to 0.9 eV too low.", "At a charge of 0 at least one starting structure didn't settle, or rearranged the whole cell, and is left out. At a charge of 0 or above, the vacancy's holes can bond the anions around it in many ways. So further starting structures brought those anions together, or moved one towards the empty site. The most promising new structures, if any, were also relaxed in r²SCAN+rVV10, and count where it finds them clearly lower. A still lower one isn't ruled out.", "With the Fermi level less than 0.55 eV below the conduction-band bottom its energy is below zero, so it would form until it had pushed the Fermi level back. No growth is in equilibrium with so unstable a crystal. Its own atoms' chemical potentials are on average 0.06 eV higher than those that are used, and one element's may be many times that, which would shift the formation energies, but not the levels.", "The size correction reaches 3.2 eV, so the energy at a charge of +4 and +3 is less sure. At a charge of +2 it has in effect become Se on Cd's site beside a vacancy of Se. No barrier to that change was calculated, so a plain vacancy may persist, with other levels. Only the nearest neighbours are listed, so longer bonds may be left out. HSE06 often makes so wide a gap too narrow, by a few tenths of an eV or, in the widest, by over 2 eV, so levels may lie further from one edge or both than is given, and one just inside the true gap may be missed. The edges' error also passes into the formation energies of charged states, and of those with a shallow or localised carrier."]}, "run_times": {"this_property": ["Our DFT code, r²SCAN single point, 2 runs (12 atoms): 8 s (36 k-points) and 43 s (128 k-points) on 4 vCPUs.", "Our DFT code, r²SCAN single point with band energies, 3 runs (12 atoms): from 18 s (36 k-points, bands at 4 k-points) to 36 s (36 k-points, bands at 63 k-points) on 4 vCPUs (Intel Xeon), summing to 77 s.", "Our DFT code, HSE06 single point with band energies (12 atoms, 36 k-points, bands at 1 k-point): 70 s on 16 vCPUs (Intel Xeon).", "Our DFT code, r²SCAN DFPT Γ-point phonons, permittivity and Born charges with their ground state (12 atoms, 72 k-points, further k-points of its own for the field's response): 35 s on 16 vCPUs (AMD EPYC).", "pydefect, finite-size charge corrections, 46 runs: 2 to 4 s each on 4 vCPUs, summing to 1.7 min.", "Its runs, timed or not, include those on the perfect crystal, and any on an element, but not those behind its hull of competing phases."]}}